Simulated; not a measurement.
{"formula": "Cu8GeS6", "space_group": "Pmn2_1", "property": "band gap under pressure", "method": {"name": "r²SCAN, from cells of slightly less and more volume with the shape and atoms relaxed, at 0 K", "program": "dft", "known_error": "In our tests of r²SCAN on nine mostly stiff crystals without moments, the gap's dE/d ln V was on average 1.0 eV from the measured one and its dE/dP 7 meV per GPa, though a soft crystal's error per GPa can be many times that."}, "notes": ["The remaining notes are on the crystal's structure and ground state.", "r²SCAN puts Cu's and Ag's filled d levels too high, so such a compound's gap is typically 0.6 to 1.1 eV too narrow, and can close."], "caution": "Some of these results are doubtful; see the notes after them.", "structure": {"cell": {"a": 7.007, "b": 6.947, "c": 9.765}, "sites": [["Cu", "2a", 0, 0.1096, 0], ["Cu", "2a", 0, 0.1993, 0.4339], ["Cu", "4b", 0.208, 0.6239, 0.8316], ["Cu", "4b", 0.2348, 0.665, 0.1076], ["Cu", "4b", 0.205, 0.0188, 0.2298], ["Ge", "2a", 0, 0.7482, 0.4828], ["S", "2a", 0, 0.2784, 0.2153], ["S", "2a", 0, 0.512, 0.6352], ["S", "2a", 0, 0.7776, 0.9808], ["S", "2a", 0, 1.0043, 0.6155], ["S", "4b", 0.2396, 0.258, 0.8597]], "relaxed_in": "r²SCAN", "starting_structure": "a measured one from the Crystallography Open Database"}, "values": {"gap_slope_with_pressure_meV_per_GPa": null, "gap_slope_with_log_volume_eV": null, "least_direct_gap_slope_with_log_volume_eV": null, "hydrostatic_bulk_modulus_GPa": null}, "ground_state": {"method": "r²SCAN", "program": "dft", "energy_above_hull_meV_per_atom": 71, "band_gap_eV": 0.99, "magnetic_order": "none"}, "notes_on_the_results": {"notes": ["Under pressure the structure rearranges, with atoms moving by up to 0.25 Å, so the numbers that follow may be far off, and don't count as results. With 2% less and more volume (steps of 0.02 in ln V), and the shape and atoms relaxed, the pressure changes by +1.28 and −1.28 GPa, which is a bulk modulus of 63.9 GPa. Each 1% of volume changes a by 0.01%, b by 0.46% and c by 0.53%. The r²SCAN gap changes by +43 meV when squeezed and by −52 meV when stretched. Those make no single slope. The squeezed side alone gives a dE/d ln V of −2.17 eV and the stretched side −2.62, and neither counts as a result. The least direct gap changes by +43 meV when squeezed and by −52 meV when stretched. Those make no single slope. The squeezed side alone gives a dE/d ln V of −2.17 eV and the stretched side −2.62, and neither counts as a result."]}, "run_times": {"this_property": ["r²SCAN relaxation in a fixed cell, 8 runs (30 atoms, 90 k-points): from 43 s (2 steps) to 2.6 min (9 steps) on 16 vCPUs (AMD EPYC), summing to 12 min.", "r²SCAN single point with band energies, 3 runs (30 atoms, bands at 33 k-points): from 22 s (24 k-points) to 36 s (72 k-points) on 16 vCPUs (AMD EPYC), summing to 90 s.", "Together these used 3.6 vCPU-hours."]}}